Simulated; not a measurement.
{"formula": "Na2(H2SeO3)(SeO4)·H2O", "space_group": "Cmc2_1", "property": "effective masses", "method": {"name": "r²SCAN without spin–orbit coupling or phonons, as the bare bands' conductivity masses, averaged over each edge's carriers at 300 K", "program": "The DFT code and BoltzTraP2 26.3.1"}, "notes": ["A carrier's mass is the harmonic mean over directions.", "The distance to the next band is the least at one k-point, among the states within 0.1 eV of the edge.", "Coordinates of k are in the reciprocal axes of the conventional cell.", "The remaining notes are on the crystal's structure and ground state.", "The gap in r²SCAN is typically 20 to 30% too narrow, by our tests."], "caution": "Some of these results are doubtful; see the notes after them.", "structure": {"cell": {"a": 6.868, "b": 11.12, "c": 9.557}, "sites": [["Na", "8b", 0.2377, 0.1708, 0], ["H", "4a", 0, 0.1733, 0.244], ["H", "4a", 0, 0.3087, 0.2228], ["H", "8b", 0.2309, 0.4173, 0.9797], ["Se", "4a", 0, 0.093, 0.6761], ["Se", "4a", 0, 0.44, 0.805], ["O", "4a", 0, 0.0987, 0.8466], ["O", "4a", 0, 0.2282, 0.6066], ["O", "4a", 0, 0.2333, 0.1709], ["O", "4a", 0, 0.4244, 0.3762], ["O", "8b", 0.1966, 0.0198, 0.6213], ["O", "8b", 0.1942, 0.3691, 0.894]], "relaxed_in": "r²SCAN", "starting_structure": "a calculated one from the Materials Project"}, "values": {"electron_mass_mₑ": 2.3, "electron_masses_by_direction_mₑ": {"along c": 1.4, "along b": 2.9, "along a": 4.5}, "electron_density_of_states_mass_mₑ": 4.9, "effective_density_of_conduction_states_at_300_K_per_cm3": 2.7e+20, "conduction_bottom_at": "zone-boundary point k = (0.5, 0.5, 0)", "distance_to_the_next_conduction_band_eV": 0.27, "hole_mass_mₑ": 3.9, "hole_masses_by_direction_mₑ": {"along c": 2.9, "along b": 4.2, "along a": 5.7}, "hole_density_of_states_mass_mₑ": 5.7, "effective_density_of_valence_states_at_300_K_per_cm3": 3.4e+20, "valence_top_at": "near k = (0.68, 0, 0)", "distance_to_the_next_valence_band_eV": 0.06}, "ground_state": {"method": "r²SCAN", "program": "dft", "energy_above_hull_meV_per_atom": 0, "magnetic_order": "none"}, "notes_on_the_results": {"on_the_method": {"known_error": "We have no test on bands as narrow as its holes', whose masses depend strongly on the functional, and whose real carriers often hop as small polarons, while in our tests the electrons' masses of 12 semiconductors were 8% off HSE06's."}}, "run_times": {"this_property": ["r²SCAN single point with band energies, 5 runs (32 atoms, 24 k-points): from 17 s (bands at 36 k-points) to 2.8 min (bands at 320 k-points) on 16 vCPUs, summing to 8.1 min.", "r²SCAN single point with band energies (32 atoms, 24 k-points, bands at 1 k-point): 11 s on 4 vCPUs (AMD EPYC).", "BoltzTraP2, band interpolation and Boltzmann transport (32 atoms, 8 bands, 460 irreducible k-points): 7 s on 4 vCPUs (AMD EPYC).", "Together these used 2.2 vCPU-hours."]}}